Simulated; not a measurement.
{"formula": "Ca2Au3In", "space_group": "Imm2", "property": "Mössbauer parameters", "of": {"nucleus": "197Au"}, "method": {"name": "r²SCAN", "program": "dft", "known_error": "Those of linear gold(I) were 11 to 38% too small, and those of square-planar gold(III) up to 1.9 mm/s off, most of all where the measured one is near zero."}, "notes": ["Spin–orbit coupling is left out, which can move the gradients at and beside Au and In. In our tests it moved some heavy elements' by next to nothing, and Bi's in Bi₂Se₃ by over half.", "Where the asymmetry is near 1, the signs and Vzz's axis say little.", "The line was fitted to shifts from −1.47 to +2.45 mm/s, so one outside that range may be further off."], "values": {"sites": {"Au1": {"isomer_shift_mm_per_s": null, "quadrupole_splitting_mm_per_s": 3.17, "Vzz_1e21_V_per_m2": 26.4, "asymmetry": 0.92, "Vzz_axis": "along b"}, "Au2": {"isomer_shift_mm_per_s": null, "quadrupole_splitting_mm_per_s": 3.7, "Vzz_1e21_V_per_m2": 31.5, "asymmetry": 0.83, "Vzz_axis": "along a"}, "Au3": {"isomer_shift_mm_per_s": null, "quadrupole_splitting_mm_per_s": 3.39, "Vzz_1e21_V_per_m2": 30.0, "asymmetry": 0.64, "Vzz_axis": "along a"}}}, "structure": {"cell": {"a": 4.066, "b": 4.117, "c": 17.927}, "sites": [["Ca", "2a", 0, 0, 0], ["Ca", "2b", 0, 0.5, 0.2181], ["Au", "2a", 0, 0, 0.4206], ["Au", "2a", 0, 0, 0.5705], ["Au", "2b", 0, 0.5, 0.6704], ["In", "2b", 0, 0.5, 0.823]], "relaxed_in": "r²SCAN", "starting_structure": "a calculated one from the Alexandria database"}, "ground_state": {"method": "r²SCAN", "program": "dft", "energy_above_hull_meV_per_atom": 85, "magnetic_order": "none"}, "notes_on_the_results": {"notes": ["The parameters are for atoms at rest. Velocities are for the γ ray of 77.3 keV. The splitting has the sign of eQVzz, for the ground level's tabulated quadrupole moment Q of +547 mb (Stone, IAEA, INDC(NDS)-0833, 2021). A site's number counts its element's sites in the structure's order.", "At Au1 the isomer shift comes out as +5.10 mm/s.", "At Au2 the isomer shift comes out as +4.82 mm/s.", "At Au3 the isomer shift comes out as +5.50 mm/s.", "By Löwdin's projections in the DFT code, Au1's d orbitals hold 9.70 electrons, and dxy + dx²−y² − (dxz + dyz)/2 − dz² is −0.07, with z along the axis of Vzz; Au2's d orbitals hold 9.72 electrons, and dxy + dx²−y² − (dxz + dyz)/2 − dz² is −0.02, with z along the axis of Vzz; Au3's d orbitals hold 9.69 electrons, and dxy + dx²−y² − (dxz + dyz)/2 − dz² is −0.02, with z along the axis of Vzz. These counts move charge from anions to cations, so they compare only between sites with like neighbours, and to about 0.03 electron. A positive imbalance makes Vzz more positive, but uneven p orbitals, which aren't counted, often outweigh it.", "The isomer shift is against a source in Pt, from the density at the nucleus by a straight line that is fitted to the measured shifts of 12 sites. It misses those by nearly a fifth of their range, so the shift isn't given as a value."]}, "run_times": {"this_property": ["r²SCAN single point with electric field gradients (6 atoms, 2,700 k-points): 1.7 min on 4 vCPUs (Intel Xeon).", "r²SCAN single point with electric field gradients on a coarser k-mesh as a check (6 atoms, 1,280 k-points): 70 s on 4 vCPUs (Intel Xeon).", "r²SCAN single point (6 atoms, 576 k-points): 40 s on 4 vCPUs (Intel Xeon).", "Together these used 14 vCPU-minutes."]}}